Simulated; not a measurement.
{"conductor": "CoSi2 (fluorite)", "boundary": "Σ5 (310)[001] symmetric tilt boundary", "disorientation_deg": 36.9, "guest": "Ti in place of Si", "series": ["The resistance that guests add to the Σ5 (310)[001] symmetric tilt boundary of CoSi2 (fluorite)", "The resistance that Ti adds to conductors' grain boundaries"], "method": "Landauer transmission at zero bias between two semi-infinite perfect crystals, from plane-wave PAW DFT in our DFT code, in r²SCAN, PBEsol and LAK (the meta-GGA of Lebeda, Aschebrock and Kümmel), all on one structure. The junction's potential comes from a slab of 357 atoms, with about 15 Å or more of each crystal, k-points that span 38 Å or more, a Gaussian smearing of 0.1 eV and no search for lower electronic states. Each crystal's potential comes from a bulk run of its own. The plane waves fade out smoothly around 510 eV in r²SCAN, 390 eV in PBEsol and 570 eV in LAK. The conductance per area, G, is averaged over the electrons' energies at 300 K, with the atoms at rest, and is summed over 310 inequivalent k-points in r²SCAN, which the program refined. With G₁ and G₂ the perfect crystals' ballistic conductances, the specific resistance is 1/G − (1/G₁ + 1/G₂)/2, a formula that takes the arriving electrons' directions to be randomised. 1 fΩ m² is 10⁻¹⁵ Ω m². Those sizes and methods are of the cell with 1.12 guests per nm². The clean boundary has the same cutoffs, in its own repeat.", "structure_found_by": "The clean boundary is flat, ordered and at 0 K. 6,984 trials on interatomic potentials, ranked by the learned potential PET-MAD, proposed its forms, at the crystal's own composition. r²SCAN relaxed the best in a periodic bicrystal, whose boundaries are about 12 Å apart, and this is the lowest that ended soundly, or the simplest that ties with it. It was then set between two perfect crystals at r²SCAN's lattice, which were held at the offset of that bicrystal's grains, and r²SCAN relaxed the 19 Å between them again, in a slab with about 7 Å or more of each. At 1.12 guests per nm², a learned potential proposed the guest's sites, r²SCAN relaxed 7 of them, and the lowest sound one was taken. Every cell was relaxed as a bicrystal with guests at one of its two boundaries, whose grains could part and slide, and then between perfect crystals as the clean one was. The guests are an ordered array, and not a random one. The dilute guest had no moment over 0.1 μB, so no cell has spin.", "tests": "On 15 ordered grain boundaries in 11 conductors, 25 Å of each crystal in the slab changed the resistance by at most 0.5%. Relaxing a region about 10 Å thicker around each of those boundaries changed its resistance by at most 2%. As a second code, SIESTA with TBtrans repeated 200 of our smaller ordered boundaries in PBEsol, on the same structures and by the same formula. Of those, 95 had a guest, and 183 were drawn at random. It gave no result on 2 more. Our DFT code's whole resistance differed from SIESTA's by a median 1.3%, and by at most 20%. In seven null tests, in which the guest was the host's own atom in a shaken supercell, the resistance came within 1.5% of the clean boundary's, and our margin for a real change is twice that. Without the refined run, what the guests add in the main method moved by a median 0.2% of the clean boundary's resistance, and by at most 3%, in 51 cells of 19 cases. A null test at copper's coherent twin was then 3.6% off, so without that run the margin is 7% at a boundary that reflects under a tenth.", "lab_check": "We found no usable measurement of what a known amount of an impurity adds to a boundary's resistance. On elemental metals' clean boundaries this method missed its lab check, as in earlier studies, since real polycrystals resisted up to several times as much.", "doubts": ["Some of these results are doubtful; see the notes after them."], "the_dilute_site": {"about": "In r²SCAN, PBEsol and RPBE, on r²SCAN's structures, scaled to each method's lattice, at a fixed length and at 0 K. A negative energy favours the boundary over the guest's lowest such site in the bulk. In 20 tests, twice the area moved such an energy by about 0.04 eV on average (3 to 6% of the mean size), and by 0.2 eV at most. The lab check above isn't of these energies.", "sort": "in place of Si", "distance_from_the_boundary's_plane_A": 0.67, "segregation_energy_eV": {"r²SCAN": -1.39, "PBEsol": -1.19, "RPBE": -1.1}}, "by_coverage": [{"guests_per_nm2": 1.12, "guests'_spacing_along_their_rows_and_between_those_A": [8.4, 10.6], "doubts": ["Some of these results are doubtful; see the notes after them."], "results": {"r²SCAN": {"specific_resistance_fOhm_m2": 2.58, "conductance_per_fOhm_m2": 0.2607, "perfect_crystal's_ballistic_conductance_per_fOhm_m2": 0.795, "percent_of_channels_reflected": 67.2, "program's_estimate_of_the_k_sum's_error_in_the_conductance_percent": 0.7}, "PBEsol": {"specific_resistance_fOhm_m2": 2.43, "conductance_per_fOhm_m2": 0.2729, "perfect_crystal's_ballistic_conductance_per_fOhm_m2": 0.809, "percent_of_channels_reflected": 66.2, "program's_estimate_of_the_k_sum's_error_in_the_conductance_percent": 0.6}, "LAK": {"specific_resistance_fOhm_m2": 2.71, "conductance_per_fOhm_m2": 0.2512, "perfect_crystal's_ballistic_conductance_per_fOhm_m2": 0.787, "percent_of_channels_reflected": 68.1, "program's_estimate_of_the_k_sum's_error_in_the_conductance_percent": 0.8}}, "clean_boundary's_specific_resistance_fOhm_m2": {"r²SCAN": 2.35, "PBEsol": 2.23, "LAK": 2.47}, "added_resistance_fOhm_m2": {"r²SCAN": 0.23, "PBEsol": 0.2, "LAK": 0.24}, "added_as_percent_of_the_clean": {"r²SCAN": 10, "PBEsol": 9, "LAK": 10}, "agreement": "All 3 methods with a value have it raise the resistance, by 9% to 10%.", "in_r²SCAN": {"guest's_neighbours_within_1.25_times_its_shortest_bonds_A": {"Co": [2.5, 2.65, 2.74, 2.98, 3.07], "Si": [2.51, 2.53, 2.57, 2.65, 2.7, 2.83, 2.91, 2.97]}, "widening_over_the_clean_boundary_A": -0.03, "grains'_slide_from_the_start_A": 0.07, "largest_change_in_a_distance_under_3.5_A_from_the_start_A": 0.03, "guest's_Bader_charge_e": 1.39}, "notes_on_the_results": {"doubts": ["In r²SCAN and PBEsol and LAK this cell or the clean one lacks the second, refined self-consistent run, so their difference is less sure."]}}], "the_boundary": {"about": "In r²SCAN, for the clean boundary in the periodic bicrystal. A bond joins unlike atoms within 2.88 Å. An atom is disturbed if its neighbours lie, as a root mean square, over a tenth of the shortest bond from their places in either grain.", "lattice_constants_A": [5.316, 5.316, 5.316], "energy_J_m2": 1.29, "excess_volume_A3_per_A2": 0.22, "repeat's_area_A2": 89.4, "the_boundary's_plane_is": "no mirror or glide plane", "disturbed_atoms_per_nm2": 56.0, "net_bonds_missing_per_nm2": 7.8, "shortest_distances_A": {"bicrystal": {"Co–Co": 2.49, "Co–Si": 2.18, "Si–Si": 2.38}, "bulk": {"Co–Co": 3.76, "Co–Si": 2.3, "Si–Si": 2.66}}}, "structure_at_1.12_guests_per_nm2": {"guest's_place_among_the_atoms_between_counted_from_0": 74, "repeat_in_the_plane_A": [[10.6311, 0.0, 0.0], [0.0, 8.4046, 0.0]], "lower_crystal": {"fills_the_heights_below_A": 2.403, "vectors_A": [[-5.3155, 0.0, 0.0], [0.0, -8.4046, 0.0], [2.6578, -2.5214, 0.8405]], "atoms_A": [["Co", 5.304, 0.143, 6.185], ["Si", 6.633, -0.697, 7.866], ["Si", 9.291, -2.378, 11.227]]}, "atoms_between_A": [["Si", 3.977, 6.027, 2.826], ["Si", 9.286, 6.03, 2.821], ["Si", 1.319, 6.029, 2.824], ["Si", 6.633, 6.028, 2.825], ["Co", 5.304, 1.825, 2.825], ["Co", -0.012, 1.825, 2.821], ["Si", 6.635, 3.504, 3.666], ["Si", 1.319, 3.503, 3.664], ["Si", 3.973, 3.502, 3.666], ["Si", 9.288, 3.503, 3.665], ["Co", 7.961, 7.712, 3.662], ["Co", 2.65, 7.711, 3.665], ["Si", 9.281, 0.992, 4.496], ["Si", 3.983, 0.978, 4.509], ["Si", 6.628, 0.981, 4.514], ["Si", 1.315, 0.984, 4.501], ["Co", -0.018, 5.187, 4.498], ["Co", 5.308, 5.186, 4.505], ["Si", 1.306, 6.875, 5.331], ["Si", 6.631, 6.874, 5.338], ["Si", 9.284, 6.87, 5.342], ["Si", 3.986, 6.874, 5.342], ["Co", 2.645, 2.655, 5.354], ["Co", 7.96, 2.66, 5.355], ["Si", 1.322, 4.354, 6.162], ["Si", 9.281, 4.36, 6.185], ["Co", 10.597, 0.158, 6.176], ["Si", 3.984, 4.336, 6.17], ["Co", 5.313, 0.143, 6.211], ["Si", 6.652, 4.358, 6.181], ["Co", 2.651, 6.033, 7.001], ["Si", 1.307, 1.821, 7.036], ["Si", 3.954, 1.796, 7.036], ["Co", 7.955, 6.06, 7.034], ["Si", 9.277, 1.837, 7.067], ["Si", 6.662, 1.814, 7.071], ["Si", 1.299, 7.689, 7.805], ["Co", -0.001, 3.54, 7.856], ["Co", 5.333, 3.5, 7.854], ["Si", 9.278, 7.749, 7.878], ["Si", 3.982, 7.706, 7.903], ["Si", 6.617, 7.712, 7.912], ["Si", 4.005, 5.191, 8.62], ["Si", 1.336, 5.206, 8.679], ["Si", 9.324, 5.243, 8.678], ["Si", 6.656, 5.182, 8.697], ["Co", 2.572, 0.904, 8.747], ["Co", 7.962, 0.99, 8.813], ["Si", 3.932, 2.616, 9.394], ["Si", 1.322, 2.678, 9.516], ["Si", 9.325, 2.696, 9.55], ["Co", 0.019, 6.996, 9.58], ["Co", 5.269, 6.836, 9.644], ["Si", 6.622, 2.741, 9.658], ["Co", 2.768, 4.313, 10.314], ["Si", 6.533, 0.141, 10.376], ["Co", 8.073, 4.403, 10.371], ["Si", 3.853, 0.129, 10.541], ["Si", 9.301, 0.287, 10.564], ["Si", 1.303, 0.247, 10.619], ["Si", 1.337, 6.008, 11.085], ["Si", 9.124, 6.289, 11.099], ["Co", 5.101, 1.867, 11.134], ["Si", 3.889, 6.034, 11.171], ["Si", 6.623, 5.917, 11.191], ["Co", 0.021, 2.076, 11.356], ["Si", 1.559, 3.603, 12.055], ["Co", 10.28, 4.713, 12.074], ["Si", 4.151, 3.681, 12.239], ["Co", 6.504, 3.602, 12.257], ["Si", 8.73, 3.131, 12.275], ["Si", 6.905, 1.349, 12.413], ["Co", 7.82, 7.671, 12.439], ["Co", 2.55, 7.411, 12.467], ["Ti", 2.494, 1.436, 13.067], ["Si", 10.501, 1.449, 13.409], ["Si", 6.594, 5.658, 13.549], ["Si", 1.185, 5.658, 13.553], ["Si", 3.822, 5.792, 13.575], ["Si", 9.132, 5.856, 13.577], ["Co", 5.071, 1.784, 13.59], ["Co", 2.639, 3.937, 14.167], ["Si", 3.981, 8.258, 14.327], ["Co", 7.974, 4.04, 14.334], ["Si", 1.266, 8.039, 14.355], ["Si", 6.496, 8.324, 14.36], ["Si", 9.13, 8.179, 14.382], ["Co", 5.235, 6.551, 15.113], ["Si", 6.549, 2.416, 15.21], ["Co", 10.536, 6.536, 15.22], ["Si", 1.243, 2.426, 15.244], ["Si", 9.175, 2.388, 15.27], ["Si", 3.877, 2.377, 15.347], ["Co", 2.525, 0.664, 15.95], ["Si", 3.886, 4.879, 16.02], ["Si", 1.266, 4.856, 16.017], ["Co", 7.866, 0.673, 16.035], ["Si", 6.576, 4.883, 16.045], ["Si", 9.205, 4.866, 16.071], ["Si", 3.897, 7.407, 16.841], ["Co", 10.562, 3.191, 16.889], ["Si", 6.534, 7.385, 16.879], ["Si", 1.23, 7.402, 16.906], ["Si", 9.205, 7.401, 16.903], ["Co", 5.222, 3.23, 16.907], ["Co", 2.569, 5.717, 17.686], ["Si", 1.247, 1.492, 17.72], ["Si", 3.875, 1.5, 17.716], ["Si", 6.546, 1.525, 17.72], ["Si", 9.202, 1.518, 17.737], ["Co", 7.877, 5.719, 17.727], ["Si", 9.213, 4.032, 18.567], ["Si", 1.241, 4.045, 18.574], ["Co", 10.536, 8.247, 18.57], ["Co", 5.205, 8.239, 18.545], ["Si", 6.553, 4.047, 18.582], ["Si", 3.888, 4.046, 18.581], ["Si", 3.886, 6.554, 19.396], ["Si", 9.209, 6.555, 19.41], ["Si", 6.542, 6.562, 19.404], ["Si", 1.237, 6.549, 19.396], ["Co", 2.565, 2.347, 19.394], ["Co", 7.873, 2.356, 19.412], ["Si", 1.237, 0.671, 20.255], ["Si", 6.541, 0.666, 20.24], ["Si", 3.892, 0.667, 20.251], ["Si", 9.199, 0.674, 20.254], ["Co", 10.538, 4.872, 20.248], ["Co", 5.216, 4.88, 20.252], ["Si", 9.208, 3.192, 21.092], ["Si", 3.887, 3.192, 21.089], ["Si", 1.236, 3.188, 21.087], ["Si", 6.544, 3.194, 21.092], ["Co", 7.875, 7.395, 21.085], ["Co", 2.561, 7.392, 21.08], ["Si", 6.548, 5.716, 21.928], ["Si", 1.232, 5.714, 21.926], ["Si", 9.205, 5.713, 21.926], ["Si", 3.888, 5.715, 21.928], ["Co", 5.218, 1.512, 21.93], ["Co", 10.535, 1.511, 21.932]], "upper_crystal": {"fills_the_heights_above_A": 22.349, "vectors_A": [[5.3155, 0.0, 0.0], [0.0, 8.4046, 0.0], [-2.6578, 2.5214, 0.8405]], "atoms_A": [["Co", 10.534, 1.511, 13.524], ["Si", 9.205, 2.351, 15.205], ["Si", 6.547, 4.032, 18.567]]}}, "notes_on_the_results": {"doubts": ["Few or none of the search's random starts led straight to this form, so a lower one may well exist."]}, "run_times": ["r²SCAN relaxation between two leads, in our DFT code (231 atoms): 19 s on one H200.", "r²SCAN relaxation of a bicrystal and its third vector, in our DFT code (174 atoms): 13 s on one H100.", "r²SCAN relaxation of a bicrystal and its third vector, in our DFT code (174 atoms): 60 s on 32 vCPUs (AMD EPYC).", "r²SCAN relaxation between two leads, in our DFT code (237 atoms): 498 s on 32 vCPUs (Intel Xeon).", "r²SCAN transmission in our DFT code, 2 runs (351 to 357 atoms): 370 to 470 s each on one H100.", "PBEsol transmission in our DFT code, 2 runs (351 to 357 atoms): 323 to 329 s each on one H100.", "LAK transmission in our DFT code, 2 runs (351 to 357 atoms): 430 to 471 s each on one H100."]}